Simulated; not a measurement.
{"formula": "SrMoF5", "space_group": "C2/c", "property": "magnetic ground state among collinear orders", "method": {"name": "r²SCAN+U (U = 2.7 eV on Mo)", "program": "dft", "known_error": "On oxides and halides with a U in our tests, it told rightly whether a magnet has a net moment or is an antiferromagnet in 158 of 184, missed measured ordered moments by 0.3 μB on average, and gave an order to 10 of 11 that really have none. Its competing phases and elements may have used one too. Put on one zero, their energies agreed within 0.13 meV per atom in nine of ten, but about one magnetic run in fifty ended in another state."}, "notes": ["The moments are spins alone, and a site's is that within a sphere whose radius is about 0.4 of its atom's shortest bond. That holds only a third to three quarters of a 4d or 5d ion's spin.", "A label such as F3 counts that element's sites, in the structure's order.", "The gap in r²SCAN+U may be too narrow, but a U on Mo or W can also open a gap in a crystal that is really a metal."], "caution": "Some of these results are doubtful; see the notes after them.", "structure": {"cell": {"a": 9.641, "b": 6.959, "c": 8.064, "beta": 114.65}, "sites": [["Sr", "4e", 0, 0.4585, 0.25], ["Mo", "4a", 0, 0, 0], ["F", "4e", 0, 0.0852, 0.25], ["F", "8f", 0.0093, 0.2951, 0.9726], ["F", "8f", 0.231, 0.0209, 0.6187]], "relaxed_in": "r²SCAN+U (U = 2.7 eV on Mo)", "starting_structure": "a guess, made by putting other elements into a known structure and scaling its cell"}, "values": {"magnetic_order": "antiferromagnetic", "kind_of_order_is_decided_in_this_method": true, "net_moment_μB_per_formula_unit": 0.0, "site_moments_μB": {"Mo": [1.71, -1.71], "F3": [0.04, -0.04]}, "list_of_orders": [{"order": "the ground state's order (spins opposed in all of the Mo–Mo pairs at 4.03 Å, half at 5.95 Å and none at 6.96 Å)", "energy_meV_per_magnetic_atom": -2.2}, {"order": "spins opposed in all of the Mo–Mo pairs at 4.03 Å, half at 5.95 Å and all at 6.96 Å", "energy_meV_per_magnetic_atom": -2.1}, {"order": "spins opposed in half of the Mo–Mo pairs at 4.03 Å, 1/4 at 5.95 Å and none at 6.96 Å", "energy_meV_per_magnetic_atom": -1.0}, {"order": "spins opposed in half of the Mo–Mo pairs at 4.03 Å, 3/4 at 5.95 Å and none at 6.96 Å", "energy_meV_per_magnetic_atom": -1.0}, {"order": "parallel spins", "energy_meV_per_magnetic_atom": 0}]}, "ground_state": {"method": "r²SCAN+U", "program": "dft", "energy_above_hull_meV_per_atom": 25}, "notes_on_the_results": {"notes": ["By their coarse meshes of k-points, the list's energies can be several meV off.", "Spins are opposed in all of the Mo–Mo pairs at 4.03 Å. The spins form alternating (001) layers, 3.7 Å apart. The pairs that F bridges at over 140° are Mo–F–Mo at 4.03 Å (147°), all opposed.", "This is the lowest state found from nine collinear starts. The list's distances and energies, per Mo, are from rougher runs with fewer k-points, on the structure relaxed from parallel spins. With the full k-points, and relaxed only where that promised a gain, this state lies 2.1 meV per Mo below parallel spins. Relaxing this order promised next to no gain, so its structure is the one to which the parallel start relaxed. In rougher runs, whose k-points may differ, another magnetic order has nearly the lowest one's energy, and a gap in r²SCAN+U that is about 0.5 eV narrower. The list leaves out further states, from +0.1 up."]}}